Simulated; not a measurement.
{"formula": "CuAuSi", "space_group": "F-43m", "property": "relaxed structure and formation energy", "method": {"name": "r²SCAN", "program": "our DFT code", "known_error": "On alloys and other crystals with few anions or none in our tests, it missed measured formation enthalpies by 0.05 eV per atom and volumes by 1.5% on average. Its competing phases and elements may have used any of our builds. Put on one zero, their energies agreed within 0.13 meV per atom in nine of ten, but about one magnetic run in fifty ended in another state."}, "notes": ["A learned potential took the relaxation's first steps, and DFT finished it. No distortion of lower symmetry was looked for, except any that an order of spins or orbitals brings, so the crystal may be unstable against one.", "The values with spin–orbit coupling rest on a further run, with no atom moved. All the others leave it out. In our tests on six compounds, our DFT code and VASP differed by 0.01 eV per atom on average in the coupling's effect on the formation energy.", "The hull is built from a list of measured and predicted phases of these elements, in the same method. Most of those were relaxed by a learned potential and then loosely by DFT, which in a few left the potential's cell as it was.", "In our tests the cohesive energies of 22 transition metals missed by 0.4 eV per atom on average, and a compound carries its elements' errors in proportion.", "The states at the Fermi level are averaged over about 0.1 eV.", "The formation energy is relative to fcc Cu, fcc Au and diamond Si.", "Our list of phases has no other structure of this formula, so none was compared."], "values": {"formation_energy_eV_per_atom": 0.032, "energy_above_hull_meV_per_atom": 73, "cohesive_energy_eV_per_atom": 3.96, "band_gap_eV": 0.0, "states_at_fermi_level_per_eV_per_atom": 0.35, "unenhanced_sommerfeld_coefficient_mJ_per_K2_per_mol_of_atoms": 0.83, "density_g_per_cm3": 10.11, "volume_Å3_per_atom": 15.79, "magnetic_order": "none", "formation_energy_with_spin_orbit_eV_per_atom": 0.01, "band_gap_with_spin_orbit_eV": 0.0, "states_at_fermi_level_with_spin_orbit_per_eV_per_atom": 0.35, "dimensions_of_bonding": 3, "is_polar": false, "nearest_neighbours_Å": {"Au–Si": 2.49, "Cu–Si": 2.49}, "neighbours": {"Cu": "4 Si at 2.49 Å and 6 Au at 2.87 Å", "Au": "4 Si at 2.49 Å and 6 Cu at 2.87 Å", "Si": "4 Cu at 2.49 Å and 4 Au at 2.49 Å"}, "lowest_mixture_of_other_formulas": [{"formula": "Au4Si", "space_group": "I-42m", "share_of_atoms": 0.417, "formation_energy_eV_per_atom": -0.019, "structure_is_from": "OQMD"}, {"formula": "Cu4Si", "space_group": "P2_13", "share_of_atoms": 0.417, "formation_energy_eV_per_atom": -0.081, "structure_is_from": "our own calculations"}, {"formula": "Si", "share_of_atoms": 0.167}], "energy_above_that_mixture_meV_per_atom": 73}, "structure": {"cell": {"a": 5.744}, "sites": [["Cu", "4a", 0, 0, 0], ["Au", "4b", 0.5, 0.5, 0.5], ["Si", "4c", 0.25, 0.25, 0.25]], "relaxed_in": "r²SCAN", "before_relaxation": {"source": "a calculated one from the Open Quantum Materials Database", "space_group": "F-43m", "cell": {"a": 5.8}, "sites": [["Cu", "4a", 0, 0, 0], ["Au", "4b", 0.5, 0.5, 0.5], ["Si", "4c", 0.25, 0.25, 0.25]]}}, "notes_on_the_results": {"notes": ["No lower state came from starting with parallel spins."]}, "run_times": {"relaxation_and_ground_state": ["The learned potential PET-MAD, first guess at the structure, which DFT may not use (3 atoms): 14 s on 4 vCPUs (Intel Xeon).", "Our DFT code, r²SCAN single point, 4 runs (3 atoms): from 4 s (9×9×9 k-mesh, light settings) to 5 s (9×9×9 k-mesh, spin-polarised, light settings) on 4 vCPUs (Intel Xeon), summing to 19 s.", "Our DFT code, r²SCAN relaxation, 2 runs (3 atoms, 5 steps): 5 s (9×9×9 k-mesh) and 20 s (16×16×16 k-mesh) on 4 vCPUs (Intel Xeon).", "Our DFT code, r²SCAN single point with band energies (3 atoms, 1,024 k-points, bands at 145 k-points): 11 s on 4 vCPUs (Intel Xeon).", "Our DFT code, r²SCAN single point with density of states (3 atoms, 14×14×14 k-mesh): 8 s on 4 vCPUs (Intel Xeon).", "Our DFT code, r²SCAN+SOC single point with density of states (3 atoms, 14×14×14 k-mesh): 16 s on 4 vCPUs (Intel Xeon).", "Together these used 6.2 vCPU-minutes."]}}